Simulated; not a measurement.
{"formula": "Ti3MoB4", "space_group": "Pm", "property": "Bader charges", "method": {"name": "r²SCAN, with Bader's analysis of the density", "program": "our DFT code", "known_error": "In our tests on over 100 crystals, our DFT code's and VASP's mean charges of an element differed by 0.01 e in the median, and by about 0.3 e at most, in perchlorates, where our DFT code's match a calculation with all the electrons."}, "notes": ["Sites are numbered by element in the order of the structure's list, and are given only where an element's atoms differ by 0.05 e or more.", "A Bader charge is not an oxidation state: in a salt it's usually smaller, and in an alloy it also counts how the atoms share the space.", "Our own script averages the atoms' charges, and gives any maximum of the density on a bond between two like atoms of a non-metal or metalloid to those atoms.", "Electrons between the atoms, as in an electride, count as an atom's unless the density has a maximum there."], "values": {"mean_charges_e": {"Ti": 1.4, "Mo": 0.44, "B": -1.16}, "charges_of_unlike_sites_e": {"Ti1": 1.43, "Ti2": 1.4, "Ti3": 1.36, "B1": -1.13, "B2": -1.13, "B3": -1.11, "B4": -1.26}, "mean_basin_volumes_Å3": {"Ti": 9.2, "Mo": 14.5, "B": 10.3}}, "structure": {"cell": {"a": 4.537, "b": 3.05, "c": 6.021, "beta": 90.36}, "sites": [["Ti", "1a", 0, 0, 0], ["Ti", "1a", 0.2609, 0, 0.4938], ["Ti", "1b", 0.5048, 0.5, 0.8478], ["Mo", "1b", 0.7561, 0.5, 0.3512], ["B", "1a", 0.4788, 0, 0.1414], ["B", "1a", 0.7769, 0, 0.6408], ["B", "1b", 0.2776, 0.5, 0.2014], ["B", "1b", 0.9811, 0.5, 0.701]], "relaxed_in": "r²SCAN", "starting_structure": "a calculated one from the Materials Project"}, "ground_state": {"method": "r²SCAN", "program": "our DFT code", "energy_above_hull_meV_per_atom": 0, "magnetic_order": "none"}, "run_times": {"this_property": ["Our DFT code, r²SCAN single point with Bader charges (8 atoms, 1,008 k-points): 15 s on 16 vCPUs (AMD EPYC)."]}}